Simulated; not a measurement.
{"formula": "CeRu2Si2", "space_group": "I4/mmm", "property": "the elastic constants, and the bulk, shear and Young's moduli", "method": {"name": "small strains, starting from the crystal as relaxed in PBEsol", "program": "our DFT code", "run_in": "PBEsol", "as_run": ["Our DFT code strained the relaxed crystal, in PBEsol."], "in_general": "The cell is strained slightly along each independent direction, its atoms are relaxed, and the elastic constants are read from the stresses, in the ground state's own method and magnetic order. The moduli are Hill's means for a dense polycrystal at 0 K. They say how a perfect crystal gives at first, and nothing of when it yields or breaks. Our DFT code, VASP or ABINIT gives the forces and stresses, and our own scripts fit the constants to them. Outside our DFT code they also relax the atoms, and they correct VASP's stress for its cutoff."}, "notes": ["Our DFT code strained the relaxed crystal, in PBEsol."], "caution": "Some of these results are doubtful; see the notes after them.", "values": {"bulk_modulus_in_GPa": null, "shear_modulus_in_GPa": null, "Young's_modulus_in_GPa": null}, "structure": {"cell": {"a": 4.154, "c": 9.599}, "sites": [["Ce", "2a", 0, 0, 0], ["Ru", "4d", 0, 0.5, 0.25], ["Si", "4e", 0, 0, 0.3686]], "relaxed_in": "PBEsol", "starting_structure": "a measured one from the Crystallography Open Database"}, "notes_on_the_results": {"notes": ["Stiffness: no reliable result. A strained cell lies 0.7 meV per atom lower than it would if its stress were linear in the strain, so the stresses give no reliable elastic constants. That can happen where a strain lets an open shell's orbitals or spins settle into another state, or where the crystal is near an instability.", "A linear fit to the stresses all the same gives, in GPa, C₁₁ = 254, C₁₂ = 153, C₁₃ = 94.8, C₃₃ = 240, C₄₄ = 76.2, C₆₆ = 122 (atoms relaxed under strains of about 2%, x along a and y in the plane of a and b). Hill's mean of those gives a bulk modulus of 158 GPa and a shear modulus of 78.6 GPa. These numbers may be far off, and don't count as results."]}, "run_times": {"this_calculation": ["Our DFT code, PBEsol relaxation in a fixed cell for the elastic constants, 8 runs (10 atoms, 1,792 k-points, spin-polarised): from 30 s (1 step) to 2.5 min (4 steps) on 16 vCPUs, summing to 13 min."]}}